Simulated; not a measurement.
{"formula": "TlMgPuCl6", "space_group": "P-31c", "property": "electric field gradients and quadrupole couplings", "method": {"name": "r²SCAN+U (U = 1 eV on Pu)", "program": "dft", "known_error": "In our tests on 74 crystals, none a known magnet or with a U, 83 quadrupole couplings lay typically 10% from the measured ones, but small ones can be far off, and in four salts with nearly degenerate d orbitals Fe's Mössbauer splittings were mostly 1.6 to 3 times too large."}, "notes": ["The gradients are for atoms at rest. Vzz is the tensor's principal value of largest size. A coupling is the size of eQVzz/h, for the isotope's tabulated quadrupole moment Q (Stone, IAEA, INDC(NDS)-0833, 2021).", "Spin–orbit coupling is left out, which can move the gradients at and beside Tl and Pu. In our tests it moved some heavy elements' by next to nothing, and Bi's in Bi₂Se₃ by over half.", "We haven't compared a gradient at Tl with measurement, so the known error doesn't cover it.", "The remaining notes are on the crystal's structure and ground state.", "With spin–orbit coupling a gap in r²SCAN+U is usually too narrow, so it needn't be nearer the real one than the gap without.", "r²SCAN+U can choose the wrong magnetic order, or give one to a crystal that really has none."], "caution": "The crystal's structure or ground state is in some doubt; see the notes after the results.", "values": {"sites": {"Tl": {"Vzz_1e21_V_per_m2": -2.54, "asymmetry": 0.23}, "Mg": {"Vzz_1e21_V_per_m2": -0.072, "asymmetry": 0.54, "isotope": "25Mg", "quadrupole_coupling_size_MHz": 0.347, "highest_NQR_line_MHz": 0.099}, "Pu": {"Vzz_1e21_V_per_m2": null}, "Cl": {"Vzz_1e21_V_per_m2": -4.93, "asymmetry": 0.17, "isotope": "35Cl", "quadrupole_coupling_size_MHz": 9.73, "highest_NQR_line_MHz": 4.89}}}, "structure": {"cell": {"a": 6.893, "c": 13.678}, "sites": [["Tl", "2b", 0, 0, 0], ["Mg", "2c", "1/3", "2/3", 0.25], ["Pu", "2d", "2/3", "1/3", 0.25], ["Cl", "12i", 0.024, 0.3819, 0.1431]], "relaxed_in": "r²SCAN+U (U = 1 eV on Pu)", "starting_structure": "a calculated one from the Alexandria database"}, "ground_state": {"method": "r²SCAN+U", "program": "dft", "energy_above_hull_meV_per_atom": 36, "magnetic_order": "ferromagnetic", "kind_of_order_is_decided_in_this_method": false}, "notes_on_the_results": {"notes": ["In 10²¹ V/m², Vzz comes out as +15.2 (asymmetry 0.28) at Pu. That isn't given as a value, since the f shell may be partly filled, and this calculation can't be relied on for which of its orbitals are filled.", "By Löwdin's projections, Cl's p orbital along the axis of Vzz holds 1.89 electrons, and the two across it 1.82 each on average. These counts move charge from anions to cations, so they compare only between sites with like neighbours, and to about 0.03 electron. In our tests an imbalance of under 0.2 electron followed the gradient poorly.", "The gradients are those of the magnetic state, whose order, uneven filling of the orbitals or slight distortion can give a site a gradient or an asymmetry that the structure's symmetry forbids. Where it makes a site's atoms differ, the largest is given. Vzz runs from −4.93 to −4.44 at Cl. An NQR line leaves out the hyperfine field of that order, which would split it.", "The remaining notes are on the crystal's structure and ground state.", "The ground state's moments on plutonium are the spins alone, without the orbital moments that spin–orbit coupling brings. The real moments on plutonium, and their order, may be quite different, or they may vanish.", "The magnetic order is undecided, since the lowest states are too close to rank with confidence.", "An order of the f orbitals shifts atoms by up to 0.02 Å, which is averaged out in the structure that is given.", "The electrons with a U may settle in several states, and this is the lowest that a search found in this cell."]}, "run_times": {"this_property": ["r²SCAN+U single point with electric field gradients (18 atoms, 75 k-points, spin-polarised): 83 s on 16 vCPUs (Intel Xeon).", "r²SCAN+U single point (18 atoms, 75 k-points, spin-polarised): 37 s on 16 vCPUs (AMD EPYC).", "Together these used 32 vCPU-minutes."]}}